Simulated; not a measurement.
{"formula": "Zr2S3", "space_group": "P2_1/m", "property": "plasma frequency and Fermi velocity", "method": {"name": "r²SCAN", "program": "The DFT code and BoltzTraP2 26.3.1", "known_error": "In our tests on 28 metals, its plasma frequencies missed the measured ones by 13% in the median and were mostly too high, most of all in the magnets Fe and FeSn, at 1.7 and 2.6 times the measured."}, "notes": ["BoltzTraP2 interpolated the bands from 722 irreducible k-points. The sums over the Fermi surface are at 300 K, without spin–orbit coupling. The plasma frequency is Drude's, unscreened. All electrons are taken to have one mean free path λ, which isn't calculated. Correlations that make electrons heavier are left out."], "caution": "Some of these results are doubtful; see the notes after them.", "structure": {"cell": {"a": 6.403, "b": 3.666, "c": 9.291, "beta": 102.79}, "sites": [["Zr", "2e", 0.1425, 0.25, 0.1545], ["Zr", "2e", 0.2702, 0.25, 0.505], ["S", "2e", 0.5233, 0.25, 0.3249], ["S", "2e", 0.7559, 0.25, 0.0049], ["S", "2e", 0.9626, 0.25, 0.6625]], "relaxed_in": "r²SCAN", "starting_structure": "a calculated one from the Alexandria database"}, "values": {"plasma_frequency_eV": 0.8, "rms_fermi_velocity_1e5_m_per_s": 1.73, "resistivity_times_mean_free_path_1e-16_ohm_m2": 139, "lowest_plasma_frequency_eV": 0.66, "highest_plasma_frequency_eV": 0.92, "resistivity_times_mean_free_path_along_best_axis_1e-16_ohm_m2": 109, "resistivity_times_mean_free_path_along_worst_axis_1e-16_ohm_m2": 199}, "ground_state": {"method": "r²SCAN", "program": "dft", "energy_above_hull_meV_per_atom": 53, "magnetic_order": "none"}, "notes_on_the_results": {"notes": ["The plasma frequency is 0.92 eV along b, 0.81 at 2° from a and 0.66 at 2° from the normal to the ab plane, with a root mean square of 0.80. On their own k-mesh, these sums have 0.18 states per eV and atom at the Fermi level.", "The resistivity times λ is 109 × 10⁻¹⁶ Ω m² along b, 136 along a and 199 normal to the ab plane, with a harmonic mean of 139.", "In this method it has few carriers, whose number rests on a slight overlap of the bands, so these figures are only rough.", "The remaining notes are on the crystal's structure and ground state.", "The crystal lies 53 meV per atom above another structure of this formula, one built by analogy with a form of Zr₂Se₃, in space group C2/m.", "The ground state's bands, in r²SCAN, touch or overlap only slightly, and that functional can close a real gap."]}, "run_times": {"this_property": ["r²SCAN single point with band energies, 5 runs (10 atoms, 216 k-points): from 7 s (bands at 104 k-points) to 15 s (bands at 722 k-points) on 16 vCPUs (AMD EPYC), summing to 54 s.", "BoltzTraP2, band interpolation and Boltzmann transport, 3 runs (10 atoms, 6 bands): from 2 s (104 irreducible k-points) to 4 s (722 irreducible k-points) on 4 vCPUs (AMD EPYC), summing to 9 s.", "Together these used 15 vCPU-minutes."]}}